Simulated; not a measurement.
{"material": "amorphous Si₈₉Ca₁₁ oxide", "family": "silicate glasses and oxynitrides", "design": {"base": "Si", "second": "Ca", "second_percent": 11, "third": null, "third_percent": 0, "fourth": null, "fourth_percent": 0, "nitrogen": 0}, "nominal_atomic_percent": {"Ca": 3.81, "O": 65.4, "Si": 30.8}, "method": "One cell of this glass, which learned potentials quenched from the melt and DFT then relaxed. One cell's values scatter about the glass's. Springs kept the hot anions from pairing. So fast a quench leaves more disorder than a real glass has, and the composition may really crystallise or unmix. VASP then calculated the cells in r²SCAN+rVV10 at one k-point, without spin. A cell counts as relaxed if no force is over 0.15 eV/Å. A learned potential proposes how the ions follow a strain or a field, and directions in which it slides are pinned. That can leave one cell's modulus a fifth too high. The moduli are Voigt's averages, an upper bound. Neighbours are counted within 1.32 times the cation's usual distance to its three nearest anions, and their means are over the cations. The mean bond length averages each kind of bond's median. The formation energy is from the elements' crystals and molecules, whose runs had their own cutoff and k-meshes, with no correction. The electrons' responses are plain r²SCAN's. The spectrum is of independent electrons on a finer mesh, with the empty bands raised by HSE06's shift. Tauc's line is fitted where α is 30,000 to 200,000 per cm, and no gap is given where it ends well below the cells' lowest transitions. The index is at 633 nm, from ε∞ in a finite field, with that spectrum's dispersion.", "check_against_measurements": {"summary": "Against measurements on dense films and bulk glasses of oxides and oxynitrides, this method's mean error, and its root-mean-square error in a change, were: density 1% low and 5% (45 cases); Young's modulus 18% low and 21% (29 cases); index 1% high and 3% (34 cases); dielectric constant κ 3% low and 37% (76 cases); Tauc gap 13% low and 23% (31 cases, and 1 with no value). Over amorphous materials of all sorts, they were 1% high and 2% for 50 bond lengths, and 1% high and 13% for 53 coordination numbers. No formation energy or thermal conductivity was compared.", "properties": {"density": {"bar": "met", "least_change_taken_as_resolved": "12%"}, "Young's modulus": {"bar": "missed, with an error in a change of 21% (23% among films), against a bar of 11% and 64% for predicting no change", "least_change_taken_as_resolved": "26%"}, "refractive index": {"bar": "missed, with an error in a change of 4.1% among films, against a bar of 3.5% and 19% for predicting no change", "least_change_taken_as_resolved": "7%"}, "dielectric constant κ": {"bar": "missed, with an error in a change of 37% (45% among films), against a bar of 15% and 90% for predicting no change", "least_change_taken_as_resolved": "57%"}, "Tauc gap": {"bar": "missed, with an error in a change of 23%, against a bar of 9% and 39% for predicting no change", "least_change_taken_as_resolved": "26%"}, "mean bond length": {"bar": "missed, with an error in a change of 2.7% among films, against a bar of 2% and 22% for predicting no change", "least_change_taken_as_resolved": "4%"}, "mean coordination number": {"bar": "missed, with an error in a change of 13% (15% among films), against a bar of 10% and 69% for predicting no change", "least_change_taken_as_resolved": "17%"}}}, "atoms_in_the_cell": {"Ca": 4, "O": 66, "Si": 31}, "density_g_per_cm3": 2.39, "youngs_modulus_gpa": 64.897, "mean_coordination": 4.171, "mean_bond_length_angstrom": 1.74, "formation_energy_ev_per_atom": -2.992, "bulk_modulus_gpa": 40.864, "shear_modulus_gpa": 26.267, "failures": [], "structure_from_the_learned_potential": {"cubic_cell_side_angstrom": 11.358, "positions_angstrom": {"Ca": [[2.685, 8.273, 4.39], [5.311, 7.864, 6.667], [7.427, 1.332, 1.564], [0.684, 5.94, 2.658]], "O": [[8.924, 6.981, 3.967], [1.0, 1.149, 2.282], [9.799, 5.105, 2.561], [2.124, 10.335, 1.574], [8.417, 0.735, 7.323], [9.285, 2.592, 1.866], [5.035, 5.265, 8.318], [8.395, 6.139, 6.427], [1.263, 1.348, 9.114], [4.652, 3.972, 4.038], [5.337, 3.006, 6.869], [4.236, 1.083, 4.409], [9.415, 0.259, 9.757], [1.921, 10.582, 4.187], [3.752, 1.558, 8.402], [5.296, 0.337, 6.681], [11.117, 10.24, 2.804], [1.91, 2.542, 0.096], [0.554, 3.7, 1.978], [9.577, 2.64, 8.736], [2.786, 10.642, 9.455], [1.001, 1.394, 5.006], [8.69, 10.98, 1.903], [2.99, 8.606, 11.248], [1.115, 6.388, 8.834], [8.061, 6.582, 1.384], [10.14, 8.046, 6.042], [0.699, 8.727, 7.76], [5.774, 1.099, 0.002], [5.678, 5.483, 5.82], [8.451, 3.551, 6.675], [8.002, 2.272, 10.747], [5.77, 3.556, 10.146], [4.906, 6.732, 3.756], [7.594, 4.915, 8.677], [3.3, 4.603, 6.439], [4.006, 8.839, 2.466], [2.228, 0.009, 6.938], [6.489, 10.88, 4.545], [5.837, 2.193, 2.659], [0.807, 3.896, 9.353], [6.61, 8.706, 3.113], [1.872, 5.901, 4.455], [4.327, 9.669, 5.316], [3.078, 2.671, 2.524], [3.154, 8.193, 8.71], [7.347, 10.243, 8.967], [5.104, 9.48, 9.97], [10.105, 5.244, 8.198], [5.558, 7.234, 1.233], [0.807, 4.876, 6.76], [10.67, 3.294, 4.139], [7.395, 8.411, 5.567], [10.463, 1.988, 6.415], [2.411, 7.068, 6.595], [6.378, 1.527, 8.75], [9.669, 9.836, 7.865], [6.449, 7.842, 8.398], [10.796, 2.199, 10.896], [9.901, 0.799, 4.089], [1.742, 7.77, 2.178], [7.062, 5.214, 3.445], [7.318, 8.37, 10.888], [8.904, 9.784, 4.172], [6.369, 5.952, 10.662], [0.047, 10.384, 5.914]], "Si": [[6.382, 2.047, 10.302], [9.131, 2.192, 7.262], [1.186, 10.965, 2.709], [4.492, 2.412, 3.372], [6.192, 4.938, 9.453], [4.985, 11.166, 5.173], [5.6, 5.253, 4.176], [10.806, 1.869, 4.861], [3.535, 9.282, 9.88], [5.314, 7.9, 2.646], [4.839, 4.523, 6.883], [8.678, 10.953, 8.478], [8.739, 7.418, 5.525], [2.506, 0.541, 8.476], [2.681, 8.828, 1.445], [5.202, 1.589, 7.67], [9.423, 1.835, 10.131], [1.701, 2.5, 1.714], [7.331, 9.535, 4.312], [6.584, 8.935, 9.524], [1.352, 11.294, 5.585], [10.788, 9.262, 6.899], [8.402, 5.938, 2.831], [6.897, 7.042, 0.336], [2.065, 5.521, 5.976], [1.81, 7.606, 8.042], [9.623, 10.846, 3.131], [8.661, 4.958, 7.498], [0.338, 5.037, 8.317], [10.304, 3.504, 2.552], [0.874, 2.5, 10.193]]}}, "structure_relaxed_by_dft": {"cubic_cell_side_angstrom": 11.319, "positions_angstrom": {"Ca": [[2.688, 8.231, 4.378], [5.281, 7.829, 6.641], [7.388, 1.311, 1.59], [0.671, 5.961, 2.593]], "O": [[8.909, 6.961, 3.958], [0.984, 1.165, 2.264], [9.756, 5.075, 2.55], [2.127, 10.334, 1.525], [8.39, 0.723, 7.264], [9.278, 2.546, 1.863], [4.93, 5.221, 8.318], [8.343, 6.13, 6.414], [1.241, 1.338, 9.056], [4.593, 3.992, 4.023], [5.335, 2.989, 6.85], [4.223, 1.096, 4.401], [9.326, 0.265, 9.732], [1.953, 10.563, 4.144], [3.748, 1.557, 8.388], [5.29, 0.325, 6.668], [11.095, 10.206, 2.789], [1.912, 2.528, 0.069], [0.561, 3.702, 1.953], [9.486, 2.635, 8.716], [2.769, 10.599, 9.423], [1.041, 1.418, 4.992], [8.642, 10.912, 1.93], [3.008, 8.565, 11.211], [1.099, 6.375, 8.801], [8.03, 6.549, 1.381], [10.126, 8.013, 6.027], [0.754, 8.707, 7.684], [5.729, 1.04, 0.033], [5.621, 5.471, 5.827], [8.426, 3.541, 6.619], [7.94, 2.278, 10.755], [5.696, 3.514, 10.131], [4.879, 6.75, 3.77], [7.493, 4.854, 8.615], [3.245, 4.515, 6.391], [4.025, 8.874, 2.461], [2.254, 11.317, 6.905], [6.478, 10.864, 4.52], [5.855, 2.247, 2.693], [0.785, 3.889, 9.316], [6.626, 8.673, 3.109], [1.827, 5.885, 4.415], [4.323, 9.634, 5.294], [3.087, 2.658, 2.49], [3.172, 8.156, 8.671], [7.331, 10.15, 8.862], [5.105, 9.464, 9.918], [10.027, 5.233, 8.205], [5.531, 7.211, 1.242], [0.757, 4.873, 6.725], [10.657, 3.296, 4.132], [7.374, 8.398, 5.563], [10.461, 1.992, 6.421], [2.444, 6.997, 6.567], [6.372, 1.501, 8.747], [9.7, 9.827, 7.848], [6.403, 7.747, 8.381], [10.75, 2.179, 10.85], [9.897, 0.8, 4.093], [1.776, 7.781, 2.207], [7.024, 5.219, 3.463], [7.294, 8.33, 10.847], [8.908, 9.762, 4.207], [6.334, 5.906, 10.639], [0.074, 10.36, 5.859]], "Si": [[6.324, 2.013, 10.307], [9.097, 2.186, 7.225], [1.195, 10.941, 2.678], [4.481, 2.425, 3.369], [6.112, 4.896, 9.431], [4.975, 11.135, 5.153], [5.557, 5.257, 4.18], [10.801, 1.874, 4.862], [3.54, 9.249, 9.842], [5.306, 7.906, 2.649], [4.779, 4.489, 6.871], [8.65, 10.908, 8.425], [8.714, 7.4, 5.516], [2.503, 0.536, 8.443], [2.704, 8.832, 1.442], [5.201, 1.576, 7.657], [9.351, 1.838, 10.119], [1.706, 2.5, 1.689], [7.33, 9.521, 4.305], [6.564, 8.873, 9.474], [1.388, 11.267, 5.546], [10.787, 9.244, 6.853], [8.371, 5.917, 2.832], [6.863, 7.008, 0.338], [2.033, 5.472, 5.93], [1.833, 7.566, 7.998], [9.609, 10.81, 3.139], [8.598, 4.937, 7.472], [0.304, 5.031, 8.286], [10.281, 3.484, 2.544], [0.859, 2.487, 10.14]]}}, "run_times": ["melt and quench on the learned potential PET-MAD-S 1.6 (with VASP's single points, to correct its pressure), 6 runs (99 to 101 atoms): 4,015 to 10,572 s each on 4 vCPUs (AMD EPYC).", "r²SCAN+rVV10 relaxation in VASP, 6 runs (99 to 101 atoms): 356 to 1,188 s each on 16 vCPUs (AMD EPYC, Intel Xeon).", "r²SCAN response to a field in VASP, 4 runs (99 to 101 atoms): 889 to 4,479 s each on 16 vCPUs (AMD EPYC, Intel Xeon).", "r²SCAN+rVV10 force constants in VASP, 4 runs (99 to 101 atoms): 404 to 680 s each on 16 vCPUs (AMD EPYC, Intel Xeon).", "r²SCAN+rVV10 elastic constants in VASP, 6 runs (99 to 101 atoms): 658 to 1,236 s each on 16 vCPUs (AMD EPYC, Intel Xeon).", "HSE06 levels in VASP, 4 runs (99 to 101 atoms): 158 to 187 s each on 16 vCPUs (AMD EPYC, Intel Xeon).", "r²SCAN optical spectrum in VASP, 4 runs (99 to 101 atoms): 426 to 767 s each on 16 vCPUs (AMD EPYC, Intel Xeon)."]}